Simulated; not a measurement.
{"formula": "LuO(OH)", "space_group": "P2_1/m", "property": "orbital make-up of the electronic states", "method": {"name": "r²SCAN, with Löwdin's projections of the states", "program": "our DFT code", "known_error": "In our tests on 61 crystals, our DFT code and VASP agreed within 0.05 eV on a centre and 1 point on a share nine times in ten, but another choice of orbitals often changes a share by 10 to 60% of itself, and typically moves a centre by 0.1 eV, or by 0.3 for an early metal's d and 0.7 for a metal's p."}, "notes": ["Our DFT code projects the states on free atoms' orbitals, made orthogonal by Löwdin's method, and our own script averages over energy, so counts and shares are approximate.", "A shell's centre is the mean energy of the middle 80% of its filled states, over all its element's atoms, and its marks are the means around their 10% and 90% points. Its count includes its share of the bonds, so a formally empty shell has one too.", "What a shell has below the lowest energy that is counted, as in the 2s bands of N, O and F, is left out, so its count can be short.", "Energies are from the valence-band top, and states are counted down to −12 eV. A shell may have gaps between its marks, so its centre is a mean and needn't be a level. Weight in a distant band can pull a mark far out, and the centre too.", "The shares of the highest filled and the lowest empty state are means over any states that are degenerate with them. Those within 0.3 eV can differ, since a flatter band nearby can outweigh that state.", "The d shell of Lu is wide enough to take in part of the neighbours' states, so its weight in the filled states can be too high.", "r²SCAN puts Lu's filled 4f levels too high, so their centre is too shallow, and their share of the highest filled states can be too high.", "These states are calculated without spin–orbit coupling, which would split Lu 4f.", "The remaining notes are on the crystal's structure and ground state.", "The gap in r²SCAN is typically 20 to 30% too narrow, by our tests."], "caution": "Some of these results are doubtful; see the notes after them.", "structure": {"cell": {"a": 4.247, "b": 3.54, "c": 5.83, "beta": 109.42}, "sites": [["Lu", "2e", 0.1665, 0.25, 0.3118], ["O", "2e", 0.7321, 0.25, 0.4459], ["O", "2e", 0.7507, 0.25, 0.938], ["H", "2e", 0.5174, 0.25, 0.9206]], "relaxed_in": "r²SCAN", "starting_structure": "a calculated one from the Open Quantum Materials Database"}, "values": {"filled_shells": {"Lu 5d": {"electrons_per_atom": 1.2, "centre_eV": -2.77, "lower_mark_eV": -5.3, "upper_mark_eV": -1.1}, "Lu 4f": {"electrons_per_atom": 14.0, "centre_eV": -1.73, "lower_mark_eV": -2.2, "upper_mark_eV": -1.2}, "O 2p": {"electrons_per_atom": 5.0, "centre_eV": -2.56, "lower_mark_eV": -5.6, "upper_mark_eV": -0.6}, "H 1s": {"electrons_per_atom": 0.3, "centre_eV": -6.24, "lower_mark_eV": -6.9, "upper_mark_eV": -4.4}}, "shares_within_0.3_eV_of_the_valence_band_top_percent": {"O 2p": 76, "Lu 4f": 20, "Lu 5d": 3, "the rest": 2}, "shares_within_0.3_eV_of_the_conduction_band_bottom_percent": {"H 1s": 18, "O 2p": 5, "Lu 5d": 3, "the rest": 73}, "shares_of_the_highest_filled_state_percent": {"O 2p": 80, "Lu 4f": 16, "Lu 5d": 2, "the rest": 2}, "shares_of_the_lowest_empty_state_percent": {"H 1s": 18, "O 2p": 3, "Lu 5d": 1, "the rest": 78}}, "ground_state": {"method": "r²SCAN", "program": "our DFT code", "energy_above_hull_meV_per_atom": 0, "magnetic_order": "none"}, "notes_on_the_results": {"notes": ["The rest of the states lies in shells that aren't named, such as most elements' outer s, or in no orbital, as between the atoms. At the conduction-band bottom it is so large that the named shells are a poor description. Most metals' empty p shells aren't projected on, so their neighbours' counts and shares take in part of that weight."]}, "run_times": {"this_property": ["Our DFT code, r²SCAN single point with density of states (8 atoms, 210 k-points, 2,240-point k-mesh for the density of states): 25 s on 16 vCPUs (Intel Xeon)."]}}